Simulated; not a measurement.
{"formula": "Ni3Pd5", "space_group": "Cmmm", "property": "magnetic ground state among collinear orders", "method": {"name": "r²SCAN", "program": "dft", "known_error": "On metals of V to Ni other than oxides and halides in our tests, it told rightly whether a magnet has a net moment or is an antiferromagnet in 82 of 96, made strong magnets' net moments 14% too large on average, and gave moments to 13 of 22 that have no magnetic order. Its competing phases and elements may have used any of our builds. Put on one zero, their energies agreed within 0.13 meV per atom in nine of ten, but about one magnetic run in fifty ended in another state."}, "notes": ["The moments are spins alone, and a site's is that within a sphere whose radius is about 0.4 of its atom's shortest bond.", "A label such as Ni1 counts that element's sites, in the structure's order.", "Moments that are too large can reverse the polarisation's sign, as they do in iron.", "In our tests r²SCAN made most magnetic metals' net moments too large, a few by over half. A weak moment can be several times too large, and even a large one may not be real."], "caution": "Some of these results are doubtful; see the notes after them.", "values": {"magnetic_order": "ferromagnetic", "kind_of_order_is_decided_in_this_method": true, "net_moment_μB_per_formula_unit": 4.4, "magnetisation_T": 0.47, "site_moments_μB": {"Ni1": 1.11, "Ni2": 1.06, "Pd1": 0.23, "Pd2": 0.32, "Pd3": 0.3}, "spin_polarisation_at_fermi_level_percent": -65, "list_of_orders_from_another_structure_or_filling": [{"order": "parallel spins", "energy_meV_per_magnetic_atom": 0}, {"order": "spins opposed in none of the Ni1–Ni2 pairs at 2.72 Å, half of the Ni2–Ni2 pairs at 3.70 Å and 1/3 at 3.80 Å", "energy_meV_per_magnetic_atom": 34}, {"order": "spins opposed in half of the Ni1–Ni2 pairs at 2.72 Å, none of the Ni2–Ni2 pairs at 3.70 Å and 2/3 at 3.80 Å", "energy_meV_per_magnetic_atom": 51}, {"order": "spins opposed in all of the Ni1–Ni2 pairs at 2.72 Å, half of the Ni2–Ni2 pairs at 3.70 Å and 1/3 at 3.80 Å", "energy_meV_per_magnetic_atom": 64}]}, "structure": {"cell": {"a": 7.379, "b": 7.748, "c": 3.802}, "sites": [["Ni", "2a", 0, 0, 0], ["Ni", "4j", 0, 0.2546, 0.5], ["Pd", "2b", 0.5, 0, 0], ["Pd", "4e", 0.25, 0.25, 0], ["Pd", "4h", 0.2337, 0, 0.5]], "relaxed_in": "r²SCAN", "starting_structure": "a guess, made by putting other elements into another crystal's structure, and relaxing or resizing it with learned potentials"}, "ground_state": {"method": "r²SCAN", "program": "dft", "energy_above_hull_meV_per_atom": 40}, "notes_on_the_results": {"notes": ["By their coarse meshes of k-points, the list's energies can be several meV off.", "The runs in the list of orders may have had another structure, spin state or filling of the orbitals than the ground state, so their energies needn't measure the coupling of its spins.", "The polarisation is averaged over about 0.1 eV, and is negative since it favours the minority spin.", "Another structure of this formula, one from Alexandria in space group P4/mmm, lies 22 meV per atom below the crystal.", "This is the lowest state found from 15 collinear starts and from another calculation's result. The list's distances and energies, per Ni, are from rougher runs with fewer k-points, on the structure to which parallel spins first relaxed. With the two compared states relaxed and with the full k-points, the best other state lies 46 meV per Ni higher. The two may differ in their structure, moments or orbitals as well as their order, so that needn't be a coupling of the spins, and the lead may be smaller. The list leaves out further states.", "Parallel spins end 27 meV per Ni lower from a later start than from an earlier one, which may come from another structure, other moments or another filling of the orbitals.", "A distortion to a lower symmetry shifts atoms by up to 0.01 Å, which is averaged out in the structure that is given.", "The search for the ground state also went on from the structure and moments of another calculation of this crystal, which had ended lower than its usual starts, and whose times aren't counted here."]}}